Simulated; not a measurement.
{"formula": "MgAl2O4", "space_group": "Fd-3m", "property": "a dopant's or impurity's charge states, levels and formation energy", "of": {"defect": "S on O's site"}, "series": ["Guests on O's site in MgAl2O4 (Fd-3m)", "S on O's site in different crystals"], "results": {"r²SCAN": {"method": {"name": "r²SCAN supercell at one k-point, searched from several starting structures in PBEsol, corrected for its size, and set against HSE06's band edges, with the energies of the states that are stable or nearly so from a larger supercell of 182 atoms", "program": "VASP 6.6.1 for the supercells and the alignment of the band edges, and our DFT code for the host's permittivities, gap in HSE06 and competing phases, with our own scripts for the search, the relaxations and the size correction", "known_error": "As it's run here, against 16 measured levels of s and p elements on a site (12 in Si or Ge), this method was 0.09 eV off on average, or 7% of the gap (34% at worst), where guessing mid-gap is 31% off. That passed our mark. It gave no value for 2 more. The tests of the method as it's run here weren't blind: the calculation, and our rules for which values count, were refined after results on those cases had been seen, though nothing was fitted to them. Formation energies were checked only for 8 interstitial 3d metals in Si, and were 0.43 eV (16%) from measured ones on average, and mostly too low.", "formation_energies": "They are VASP's, all lowered by 0.14 eV, which is our DFT code's difference from it on single points at a charge of 0, each with its own elements. That is because VASP's PAW files here are lighter. At a charge of +4 the shifted energy still lies about 0.13 eV above our DFT code's."}, "values": {"host_band_gap_in_HSE06_eV": 7.18, "stable_charges": null, "transition_levels": [{"charges": "+4/+2", "above_valence_band_eV": null, "below_conduction_band_eV": null}, {"charges": "+2/+1", "above_valence_band_eV": null, "below_conduction_band_eV": null}, {"charges": "+1/0", "above_valence_band_eV": 1.74, "below_conduction_band_eV": 5.44}], "formation_energy_with_fermi_level_at_valence_band_top_eV": {"+4": null, "+3": -1.69, "+2": null, "+1": 0.74, "0": 2.48}, "formation_energy_with_fermi_level_in_mid_gap_eV": 2.48, "growth_for_these_energies": {"favours_the_defect": "most", "chemical_potentials_from_elements_at_0_K_eV": {"S": 0.0, "O": -2.89}, "in_equilibrium_with": ["solid MgS from the Materials Project", "solid Al₂O₃ from the Materials Project"]}, "unpaired_electrons": {"+4": 0, "+2": 0, "+1": 1, "0": 0}, "capture_of_a_carrier": {"charge_before": 1, "captures": "electron", "zero_phonon_line_eV": 5.44, "relaxation_energy_eV": 1.24, "mean_phonon_energy_meV": 74, "huang_rhys_factor": 16.7, "classical_barrier_to_nonradiative_capture_eV": 3.54, "emission_peak_if_radiative_eV": 4.2, "emission_width_at_300_K_eV": 0.76}}, "bader_charges": {"method": "Bader's partition of r²SCAN's density in our DFT code, on VASP's structures and spins, in units of e. They are usually much smaller than formal charges.", "by_the_cell's_charge": {"+4": {"guest": 0.95, "atom_that_it_replaces": -1.73, "nearest_neighbours": [{"element": "O", "count": 2, "mean_charge": -1.43, "in_the_perfect_crystal": -1.73}]}, "+2": {"guest": -0.46, "atom_that_it_replaces": -1.73, "nearest_neighbours": [{"element": "O", "count": 1, "mean_charge": -1.34, "in_the_perfect_crystal": -1.73}]}, "+1": {"guest": -1.08, "atom_that_it_replaces": -1.73, "nearest_neighbours": [{"element": "Mg", "count": 1, "mean_charge": 1.74, "in_the_perfect_crystal": 1.75}, {"element": "Al", "count": 3, "mean_charge": 2.58, "in_the_perfect_crystal": 2.59}]}, "0": {"guest": -1.65, "atom_that_it_replaces": -1.73, "nearest_neighbours": [{"element": "Mg", "count": 1, "mean_charge": 1.73, "in_the_perfect_crystal": 1.75}, {"element": "Al", "count": 3, "mean_charge": 2.57, "in_the_perfect_crystal": 2.59}]}}}, "second_code": {"method": "Our DFT code repeated the stable states in r²SCAN as single points on VASP's structures and spins, with its own PAW files and its own energies of the elements. It then searched each for a lower electronic state, with the spin free and the atoms held. The structures, the band edges, any change in a larger supercell and any hydrogen-like estimate are taken from the first calculation, so those aren't checked.", "levels_above_valence_band": {"(+1/0)": {"VASP_eV": 1.74, "dft_eV": 1.74, "difference_as_percent_of_the_gap": -0.1}}, "formation_energy_from_the_elements_in_mid_gap": {"VASP_eV": 5.51, "dft_eV": 5.37, "difference_as_percent": -2.5}, "search_by_charge": {"+4": "It found no state more than 0.05 eV lower.", "+2": "It found no state more than 0.05 eV lower.", "+1": "It found no state more than 0.05 eV lower.", "0": "It found no state more than 0.05 eV lower."}}, "g0w0": {"method": "Our DFT code ran G₀W₀ from r²SCAN, without spin–orbit coupling, on the host's own cell, with a k-mesh of 3×3×3, and on the defect's closed shells, with the supercell's 84 sites and one k-point. A closed shell's quasiparticle gives the level with the atoms held, and our own code corrects that for the cell's size, taking its charge as a point. VASP's energy of the relaxation that follows is added where an electron leaves, and subtracted where one arrives. A level that takes several electrons at once is the mean of its steps. These levels weren't converged in the cell's size or checked against measurements, and a d or f level can depend strongly on the functional from which G₀W₀ starts.", "host's_gap_eV": 8.76, "levels": {"(+1/0)": {"r²SCAN's_level_as_percent_of_HSE06's_gap": 24, "G₀W₀'s_level_above_its_valence_band_eV": 2.1, "as_percent_of_its_gap": 24, "steps": [{"from_charge": 0, "to_charge": 1, "G₀W₀'s_level_with_the_atoms_held_eV": 1.22, "r²SCAN's_relaxation_energy_eV": 0.92, "change_in_a_larger_supercell_eV": -0.04}]}}}}, "HSE06": {"method": {"name": "HSE06 supercell at one k-point, with the atoms relaxed from where r²SCAN left them after a search in PBEsol, and corrected for its size, with r²SCAN's changes of energy in a larger supercell of 182 atoms", "program": "Our DFT code, after the semilocal runs in VASP 6.6.1, with our own scripts for the search, the relaxations and the size correction", "known_error": "As it's run here, against 18 measured levels of s and p elements on a site (13 in Si or Ge), this method was 0.08 eV off on average, or 9% of the gap (36% at worst), and mostly too high, where guessing mid-gap is 32% off. That passed our mark. The tests of the method as it's run here weren't blind: the calculation, and our rules for which values count, were refined after results on those cases had been seen, though nothing was fitted to them."}, "values": {"host_band_gap_eV": 7.18, "stable_charges": null, "transition_levels": [{"charges": "+4/+2", "above_valence_band_eV": null, "below_conduction_band_eV": null}, {"charges": "+2/0", "above_valence_band_eV": null, "below_conduction_band_eV": null}]}}, "DD-RSH-CAM": {"method": {"name": "DD-RSH-CAM supercell at one k-point, with the atoms relaxed from where r²SCAN left them after a search in PBEsol, and corrected for its size, with r²SCAN's changes of energy in a larger supercell of 182 atoms", "program": "Our DFT code, after the semilocal runs in VASP 6.6.1, with our own scripts for the search, the relaxations and the size correction", "known_error": "As it's run here, against 16 measured levels of s and p elements on a site (13 in Si or Ge), this method was 0.10 eV off on average, or 10% of the gap (42% at worst), and mostly too high, where guessing mid-gap is 31% off. That passed our mark. It gave no value for 2 more. The tests of the method as it's run here weren't blind: the calculation, and our rules for which values count, were refined after results on those cases had been seen, though nothing was fitted to them."}, "values": {"host_band_gap_eV": 9.23, "stable_charges": null, "transition_levels": [{"charges": "+4/+2", "above_valence_band_eV": null, "below_conduction_band_eV": null}, {"charges": "+2/0", "above_valence_band_eV": null, "below_conduction_band_eV": null}]}}}, "agreement": "This defect has settled charges or levels only in r²SCAN, so no other functional confirms them.", "formation_energy_from_the_elements_in_mid_gap": {"about": "The guest comes from its element at 0 K, and any atom that it replaces returns to its own, so no compound limits their chemical potentials. The Fermi level is in the middle of HSE06's gap, and each method has its own lowest charge there. The elements have r²SCAN's structures and magnetic orders in each method, but for weak moments and moves worth under 0.05 eV, and any change that r²SCAN found in a larger supercell is added in each. Unless it's noted otherwise, the r²SCAN and rev-vdW-DF2 values are VASP's, shifted by our DFT code's difference from it on single points in r²SCAN. The HSE06 value comes from the same code and supercells as its levels, with no dispersion forces. The rev-vdW-DF2 value comes from single points in VASP on r²SCAN's structures and spins, at each charge within 0.5 eV of the lowest in r²SCAN. HSE06's and rev-vdW-DF2's formation energies haven't been checked against measurements.", "r²SCAN": {"program": "VASP, shifted towards our DFT code", "charge": 0, "energy_eV": 5.37}, "HSE06": {"program": "our DFT code", "charge": 0, "energy_eV": 5.15, "by_charge_with_fermi_level_at_valence_band_top_eV": {"0": 5.15}}, "rev-vdW-DF2": {"program": "VASP, shifted towards our DFT code", "charge": 0, "energy_eV": 5.39}, "agreement": {"on_the_sign": "they agree", "spread_eV": 0.24, "spread_as_percent_of_the_mean_size": 5}}, "explaining_quantities": {"about": "These are for the first supercell, and the charges that came out stable, except those whose energy is only an estimate. Each functional relaxes from the last one's structure, and stops once it's predicted to gain under 8 meV more (16 in r²SCAN, after its first step), so distances may be a few hundredths of an Å off its own minimum, or still the last one's. One k-point can split bonds that should be equal, by as much as 6% for a soft centre in a narrow gap, and so a splitting of that size doesn't show a real distortion. A guest's move off its site may be false too. Orbitals are Kohn–Sham ones at the supercell's one k-point, which misses the band edges, and count from that functional's own valence-band top with no correction for the cell's charge, so they aren't transition levels. The nearest atoms needn't all be bonded.", "host_band_edges_on_r²SCAN's_structure_with_the_mean_potentials_aligned": {"r²SCAN": {"valence_band_top_eV": 0.0, "conduction_band_bottom_eV": 6.2}, "HSE06": {"valence_band_top_eV": -0.86, "conduction_band_bottom_eV": 6.32}}, "host_static_permittivity_in_r²SCAN_principal_values": [8.0, 8.0, 8.0], "r²SCAN": {"moments_and_shares": "within VASP's atomic spheres", "nearest_atoms_of_the_replaced_atom_Å": {"Al": [1.92, 1.92, 1.92], "Mg": [1.94]}, "by_charge": {"+4": {"is_settled": false, "nearest_atoms_Å": {"O": [1.66, 1.66], "Mg": [2.41, 2.42]}, "guest_off_its_site_Å": 1.67, "largest_move_of_a_host_atom_Å": 1.48, "the_cell's_moment_μB": 0, "highest_filled_orbital": {"eV": 1.21, "percent_on_the_guest": 47}, "lowest_empty_orbital": {"eV": 4.7, "percent_on_the_guest": 34}}, "+2": {"is_settled": false, "nearest_atoms_Å": {"O": [1.78], "Al": [2.29, 2.34], "Mg": [2.39]}, "guest_off_its_site_Å": 0.62, "largest_move_of_a_host_atom_Å": 0.92, "the_cell's_moment_μB": 0, "highest_filled_orbital": {"eV": 0.69, "percent_on_the_guest": 43}, "lowest_empty_orbital": {"eV": 3.79, "percent_on_the_guest": 46}}, "+1": {"is_settled": false, "nearest_atoms_Å": {"Al": [2.29, 2.38, 2.38], "Mg": [2.35], "O": [2.86, 2.86]}, "guest_off_its_site_Å": 0.47, "largest_move_of_a_host_atom_Å": 0.88, "the_cell's_moment_μB": 1, "moment_on_the_guest_μB": 0.42, "highest_filled_orbital": {"eV": 0.68, "percent_on_the_guest": 42}, "lowest_empty_orbital": {"eV": 1.53, "percent_on_the_guest": 54}}, "0": {"is_settled": false, "no_atom_moved_in_this_functional": true, "nearest_atoms_Å": {"Al": [2.23, 2.24, 2.24], "Mg": [2.27]}, "guest_off_its_site_Å": 0.38, "largest_move_of_a_host_atom_Å": 0.7, "the_cell's_moment_μB": 0, "highest_filled_orbital": {"eV": 1.04, "percent_on_the_guest": 46}, "lowest_empty_orbital": {"eV": 7.05, "percent_on_the_guest": 1}}}}, "HSE06": {"moments_and_shares": "Hirshfeld's and Voronoi's, in our DFT code", "nearest_atoms_of_the_replaced_atom_Å": {"Al": [1.92, 1.92, 1.92], "Mg": [1.94]}, "by_charge": {"+4": {"is_settled": false, "nearest_atoms_Å": {"O": [1.64, 1.64], "Mg": [2.4, 2.44]}, "guest_off_its_site_Å": 1.67, "largest_move_of_a_host_atom_Å": 1.49, "the_cell's_moment_μB": 0, "highest_filled_orbital": {"eV": 1.47, "percent_on_the_guest": 48}, "lowest_empty_orbital": {"eV": 6.12, "percent_on_the_guest": 29}}, "+2": {"is_settled": false, "nearest_atoms_Å": {"O": [1.74], "Al": [2.3, 2.34], "Mg": [2.38]}, "guest_off_its_site_Å": 0.64, "largest_move_of_a_host_atom_Å": 0.9, "the_cell's_moment_μB": 0, "highest_filled_orbital": {"eV": 0.88, "percent_on_the_guest": 47}, "lowest_empty_orbital": {"eV": 5.33, "percent_on_the_guest": 44}}, "0": {"is_settled": false, "nearest_atoms_Å": {"Al": [2.23, 2.24, 2.24], "Mg": [2.28]}, "guest_off_its_site_Å": 0.35, "largest_move_of_a_host_atom_Å": 0.69, "the_cell's_moment_μB": 0, "highest_filled_orbital": {"eV": 1.23, "percent_on_the_guest": 49}, "lowest_empty_orbital": {"eV": 8.04, "percent_on_the_guest": 1}}}}, "DD-RSH-CAM": {"moments_and_shares": "Hirshfeld's and Voronoi's, in our DFT code", "nearest_atoms_of_the_replaced_atom_Å": {"Al": [1.91, 1.91, 1.91], "Mg": [1.95]}, "by_charge": {"+4": {"is_settled": false, "nearest_atoms_Å": {"O": [1.62, 1.62], "Mg": [2.39, 2.43]}, "guest_off_its_site_Å": 1.7, "largest_move_of_a_host_atom_Å": 1.48, "the_cell's_moment_μB": 0, "highest_filled_orbital": {"eV": 1.86, "percent_on_the_guest": 51}, "lowest_empty_orbital": {"eV": 8.56, "percent_on_the_guest": 24}}, "+2": {"is_settled": false, "nearest_atoms_Å": {"O": [1.72], "Al": [2.29, 2.34], "Mg": [2.35]}, "guest_off_its_site_Å": 0.64, "largest_move_of_a_host_atom_Å": 0.86, "the_cell's_moment_μB": 0, "highest_filled_orbital": {"eV": 1.16, "percent_on_the_guest": 52}, "lowest_empty_orbital": {"eV": 7.76, "percent_on_the_guest": 41}}, "0": {"is_settled": false, "nearest_atoms_Å": {"Al": [2.23, 2.24, 2.24], "Mg": [2.25]}, "guest_off_its_site_Å": 0.36, "largest_move_of_a_host_atom_Å": 0.66, "the_cell's_moment_μB": 0, "highest_filled_orbital": {"eV": 1.5, "percent_on_the_guest": 53}, "lowest_empty_orbital": {"eV": 10.16, "percent_on_the_guest": 1}}}}}, "structure": {"host": {"relaxed_in": "r²SCAN", "relaxed_by": "our DFT code", "origin_choice": 2, "cell": {"a": 8.085}, "sites": [["Mg", "8a", 0.125, 0.125, 0.125], ["Al", "16d", 0.5, 0.5, 0.5], ["O", "32e", 0.2636, 0.2636, 0.2636]], "starting_structure": "a measured one from the Crystallography Open Database"}, "defect_in_r²SCAN": {"supercell_vectors_Å": [[-8.085, -4.042, 4.042], [-4.042, 4.042, 8.085], [-4.042, 8.085, -4.042]], "the_16_nearest_atoms_from_the_guest_by_charge_Å": {"+4, not settled": [["O", -0.57, 0.24, -1.54], ["O", -0.51, -1.56, 0.28], ["Mg", -1.58, 1.26, 1.31], ["Mg", -0.19, -1.74, -1.68], ["O", -0.47, 2.44, 0.13], ["O", -0.4, 0.15, 2.49], ["O", -2.75, 0.13, 0.19], ["Al", 1.44, 2.45, 0.21], ["Al", 1.49, 0.25, 2.52], ["Al", -0.52, -1.76, 2.39], ["Al", -0.58, 2.39, -1.77], ["O", 1.31, 2.36, -1.65], ["O", 1.65, -1.95, -1.88], ["Al", -2.67, 0.24, -1.72], ["O", 1.37, -1.61, 2.4], ["Al", -2.67, -1.76, 0.29]], "+2, not settled": [["O", 0.01, -1.08, 1.41], ["Al", 0.13, 0.67, 2.19], ["Al", 2.3, 0.44, -0.04], ["Mg", -1.38, -1.07, -1.62], ["Al", 0.08, 2.65, -0.03], ["O", -2.11, -1.71, 0.03], ["O", 2.38, -1.48, -0.17], ["O", 2.01, 0.63, 1.87], ["O", -1.78, 0.41, 2.15], ["O", 0.3, -1.73, -2.24], ["Mg", 1.2, -2.61, 0.83], ["O", 2.3, 0.35, -1.94], ["O", 1.95, 2.34, 0.05], ["O", -2.05, 0.61, -2.21], ["O", 0.22, 2.46, 1.85], ["Al", -1.96, -1.5, 1.89]], "+1, not settled": [["Al", 0.13, 2.28, 0.13], ["Mg", -1.36, -1.35, -1.36], ["Al", 2.36, 0.15, 0.21], ["Al", 0.21, 0.15, 2.36], ["O", -1.7, 0.04, 2.3], ["O", 2.3, 0.04, -1.7], ["O", -2.01, -2.03, 0.3], ["O", 0.3, -2.03, -2.01], ["O", -2.04, 0.3, -2.04], ["O", 2.04, 2.04, 0.27], ["O", 0.27, 2.04, 2.04], ["O", 0.03, 2.33, -1.79], ["O", -1.79, 2.33, 0.03], ["O", 0.07, -1.76, 2.36], ["O", 2.36, -1.76, 0.07], ["O", 2.08, 0.26, 2.08]], "0, not settled": [["Al", 0.08, 2.23, 0.08], ["Al", 2.24, 0.11, 0.1], ["Al", 0.1, 0.11, 2.24], ["Mg", -1.31, -1.3, -1.31], ["O", 2.02, 0.23, 2.02], ["O", 0.21, 2.04, 2.01], ["O", 2.01, 2.04, 0.22], ["O", 2.31, -0.01, -1.82], ["O", 0.25, -2.08, -2.07], ["O", -1.83, -0.01, 2.31], ["O", -2.07, -2.08, 0.25], ["O", 2.32, -1.83, -0.01], ["O", -0.01, -1.83, 2.32], ["O", -0.03, 2.31, -1.85], ["O", -1.86, 2.31, -0.03], ["O", -2.09, 0.25, -2.09]]}}}, "notes": {"on all the methods": ["Charges from +4 to −2 were calculated, in a supercell of 84 atoms whose images lie 9.9 Å apart. There, at one mean-value k-point, away from Γ, VASP relaxed 99 defect structures with PBEsol, and then, with r²SCAN, the best at each charge that the defect held. A relaxation stops, often at its first step in the second functional, once it is predicted to gain under 4 meV more in the first or 8 meV in the second (16 after its first step), and that gain is counted. One that runs out of steps may have up to 50 meV left. The size correction (after Kumagai and Oba) uses a static permittivity of 8.0. Of the structures in PBEsol, 44 began from random distortions, at charges of +4, +3, +2, +1 and 0. Where PBEsol left other forms near the best there, the lowest few were relaxed in r²SCAN too. Last, ten in PBEsol began from the best structure of a nearby charge. That stage found no clearly lower state that is counted.", "An electron that might trap itself beside it wasn't sought.", "Only the nearest neighbours are listed, so longer bonds may be left out.", "Every value leaves out spin–orbit coupling, which in r²SCAN hardly changes the host's gap.", "The host was relaxed with its symmetry kept. On a coarser k-mesh that both codes took, VASP's gap with the supercell's PAW files differs from our DFT code's in HSE06 by −0.018 eV (−0.3%), and in DD-RSH-CAM by −0.079 eV (−0.9%). The conduction-band bottom is set by our DFT code's gap, so depths below it from VASP's cells would change by as much against VASP's own.", "DD-RSH-CAM's share of exact exchange comes from the electronic permittivity in r²SCAN, and wasn't made self-consistent. Fitted to the screening in the random-phase approximation on r²SCAN's bands, its inverse range is 1.50 Å⁻¹.", "The search can still miss a lower structure. In 91 settled defects of a random sample, twelve further random starting structures at each charge that they held lowered the least energy at some Fermi level by over 0.1 eV in 11, in r²SCAN's first supercell. The median of those falls was 0.4 eV (17% of the gap), and the largest 1.9 eV. Counting unstable charges too, 27 of 424 states fell by over 0.1 eV. This record's values include no such further random structures.", "To scale any error here, 0.1 eV is 1.4% of this crystal's gap in HSE06. The tests and other runs of ours that the methods' notes cite mostly used earlier builds of the programs."], "on r²SCAN": ["Aligned by the mean electrostatic potential, HSE06's valence-band top lies 0.86 eV below r²SCAN's, and its conduction-band bottom 0.11 eV above r²SCAN's, whose gap is 6.20 eV with the supercell's settings. Unless it is said below, a deep level stays put while those edges move, so its depth changes by that edge's shift.", "With r²SCAN, VASP also relaxed the states that are stable or nearly so in a larger supercell, of 182 atoms whose images lie 12.8 Å apart, and corrected them likewise. That changed their energies by −0.27 eV at +4, −0.08 eV at +3, −0.02 eV at +2, −0.02 eV at +1 and −0.06 eV at 0. The results include those changes, while the structures and the relaxation that follows a capture are the first cell's. Any other charge takes the change of the nearest one that was repeated. Counting from the valence-band top, the first cell alone gave (+4/+2) at 1.05 eV; (+2/+1) at 1.36 eV; (+1/0) at 1.79 eV. Not all of that is settled. A still larger cell might move (+4/+2) by up to as much again, either way.", "At a charge of 0, it has 3 Al at 2.24 Å and 1 Mg at 2.27 Å, where O had 3 Al at 1.92 Å and 1 Mg at 1.94 Å, and lies 0.4 Å off the site, and one Mg atom has moved 0.7 Å away from the defect's site. At a charge of +1, with one unpaired electron and 55% of the atoms' spin on one S, it has 3 Al at 2.29 to 2.38 Å and 1 Mg at 2.35 Å, where O had 3 Al at 1.92 Å and 1 Mg at 1.94 Å, and lies 0.5 Å off the site, and one Mg atom has moved 0.9 Å away from the defect's site. At a charge of +2, it has 1 O at 1.78 Å, where O had 3 Al at 1.92 Å and 1 Mg at 1.94 Å (of which 1 Mg is now 2.39 Å away and 3 Al are now 2.29 to 2.65 Å away), and lies 0.6 Å off the site, and one Mg atom has moved 0.9 Å away from the defect's site. At a charge of +4, it has 2 O at 1.66 Å, where O had 3 Al at 1.92 Å and 1 Mg at 1.94 Å (of which 1 Mg is now 2.42 Å away and 3 Al are now 2.85 to 3.72 Å away), and lies 1.7 Å off the site, and one Mg atom has moved 1.5 Å away from the defect's site.", "At a charge of +1 the defect can capture an electron from the conduction-band bottom, which frees 5.44 eV. The atoms then move, by 1.5 amu^½ Å in mass-weighted distance, and give 1.24 eV to phonons, so the emission peaks at 4.20 eV. Of that relaxation, 0.45 eV is the correction for the cell's size, mostly for the ions' polarisation beyond it. The motion and its forces are only those within the cell. By the forces that set off that motion, the phonons' mean energy is 74 meV, and so the Huang–Rhys factor is 17. That makes the band 0.72 eV wide at half its height in the cold, and 0.76 eV at 300 K. The two states' parabolas cross 3.5 eV up, which is the classical barrier to capture without light. Any error in HSE06's gap passes into these energies. Stiff modes rule the phonons' mean energy, so the Huang–Rhys factor is a lower bound. In our tests of an earlier version of this method in GaN, emission peaks were 0.15 to 0.9 eV too low, or 4 to 26% of its gap.", "The search stops at a charge of +4, though the defect may have more electrons to lose. So a level may be missing, and the formation energy too high where the Fermi level is low. Runs beyond it were made, but some didn't settle or moved atoms too far out for this cell.", "A form at a charge of +6, which couldn't be counted, may leave +2 unstable, so the energy and levels at +2 aren't settled. A form at a charge of +6, which couldn't be counted, may leave +4 unstable, so the energy and levels at +4 aren't settled.", "These numbers aren't settled, and are only for information. The charges that came out stable are +4, +2, +1 and 0. With the Fermi level at the valence-band top, the formation energy came out at −2.99 eV at a charge of +4 and −0.63 eV at +2. Counted from the valence-band top, the runs put the level (+4/+2) at 1.18 eV and the level (+2/+1) at 1.36 eV.", "O₂ is taken as no richer than at 1000 K and 1 bar, and all else is at 0 K.", "The size correction reaches 4.0 eV in the first supercell, so the energy at a charge of +4 and +3 is less sure. HSE06 often makes so wide a gap too narrow, by a few tenths of an eV or, in the widest, by over 2 eV, so levels may lie further from one edge or both than is given, and one just inside the true gap may be missed. The edges' error also passes into the formation energies of charged states, and of those with a shallow or localised carrier.", "The chemical potentials rest on energies at 0 K in r²SCAN, by our DFT code, of the elements, the host and any competing phases, each relaxed within its symmetry and searched for lower magnetic states in small cells. Those phases were picked from lists of known and predicted crystals by earlier calculations and learned potentials' estimates, so one may have been missed. Unmeasured cells that seem to be only the host with a little of the guest weren't counted.", "The formation energy depends only on the difference between the two chemical potentials, and other pairs may give the same."], "on HSE06": ["Our DFT code then relaxed the perfect cell and six of the defect's structures in HSE06, on the same lattice. The perfect cell's atoms hardly moved. The valence-band top and the gap of 7.18 eV are HSE06's by our DFT code for the crystal's own cell, whose atoms were relaxed likewise, but on a k-mesh and with its symmetry kept. That hardly changed the gap.", "The study in r²SCAN has these doubts. A form at a charge of +6, which couldn't be counted, may leave +2 unstable, so the energy and levels at +2 aren't settled. A form at a charge of +6, which couldn't be counted, may leave +4 unstable, so the energy and levels at +4 aren't settled. The hybrid started only from its structures, so a level beside a charge of +4 and +2 isn't settled here either.", "At each structure's end our DFT code searched for a lower electronic state, with the net spin free. The atoms were held in that search, so it can miss a state that is lower only once they have moved. For the states that count it found none more than 0.03 eV lower.", "With r²SCAN, VASP also relaxed the states that are stable or nearly so in a larger supercell, of 182 atoms whose images lie 12.8 Å apart, and corrected them likewise. That changed their energies by −0.27 eV at +4, −0.08 eV at +3, −0.02 eV at +2, −0.02 eV at +1 and −0.06 eV at 0. HSE06 wasn't run in that cell, and its energies at those charges are given the same changes. A still larger cell might move a level by up to as much again, either way. Any other charge takes the change of the nearest one that was repeated.", "As the Fermi level rises through the gap, the defect's charge seems to go from +4 to +2, then 0. (+4/+2) isn't settled, and came out 1.21 eV above the valence-band top and 5.97 eV below the conduction-band bottom. It takes more than one electron at once (negative U), and there the charge +3 lies 0.33 eV higher. (+2/0) isn't settled, and came out 1.55 eV above the valence-band top and 5.63 eV below the conduction-band bottom. It takes more than one electron at once, but there the charge +1 lies 0.03 eV higher, so near that a negative U isn't shown. No negative state was found to be stable in the gap.", "Counting from the valence-band top, the study from r²SCAN's energies, in the same gap, has (+4/+2) at 1.18 eV; (+2/+1) at 1.37 eV; (+1/0) at 1.74 eV. Not all of that study's levels are settled.", "At a charge of 0, it has 3 Al at 2.23 Å and 1 Mg at 2.28 Å, where O had 3 Al at 1.92 Å and 1 Mg at 1.94 Å, and lies 0.4 Å off the site. At a charge of +2, it has 1 O at 1.74 Å, where O had 3 Al at 1.92 Å and 1 Mg at 1.94 Å (of which 1 Mg is now 2.38 Å away and 3 Al are now 2.30 to 2.66 Å away), and lies 0.6 Å off the site, and one Mg atom has moved 0.9 Å away from the defect's site. At a charge of +4, it has 2 O at 1.64 Å, where O had 3 Al at 1.92 Å and 1 Mg at 1.94 Å (of which 1 Mg is now 2.44 Å away and 3 Al are now 2.84 to 3.73 Å away), and lies 1.7 Å off the site, and one Mg atom has moved 1.5 Å away from the defect's site.", "The defect's own relaxation in HSE06 gained 0.01 eV at +4, 0.03 eV at +3, 0.02 eV at +2, 0.01 eV at +1 and 0.01 eV at 0.", "The following capture's numbers are only for information, and aren't settled, since one of its two states isn't counted as stable. At a charge of +2 the defect can capture an electron from the conduction-band bottom, which frees 5.60 eV. The atoms then move, by 4.8 amu^½ Å in mass-weighted distance, and give 3.59 eV to phonons, so the emission peaks at 2.01 eV. Of that relaxation, 0.40 eV is the correction for the cell's size, mostly for the ions' polarisation beyond it. The motion and its forces are only those within the cell. By the forces that set off that motion, the phonons' mean energy is 60 meV, and so the Huang–Rhys factor is 60. That makes the band 1.09 eV wide at half its height in the cold, and 1.21 eV at 300 K. The two states' parabolas cross 0.28 eV up, which is the classical barrier to capture without light. Any error in HSE06's gap passes into these energies. This capture is at the level (+2/+1), 1.58 eV above the valence-band top and 5.60 eV below the conduction-band bottom. That isn't among the levels above, since the state at a charge of +1 misses being stable by 0.03 eV where it comes nearest. In that state, with one unpaired electron and 58% of the atoms' spin on one S, it has 3 Al at 2.29 to 2.38 Å and 1 Mg at 2.34 Å, where O had 3 Al at 1.92 Å and 1 Mg at 1.94 Å, and lies 0.5 Å off the site, and one Mg atom has moved 0.9 Å away from the defect's site.", "The search stops at a charge of +4, though the defect may have more electrons to lose. So a level may be missing where the Fermi level is low. Runs beyond it were made, but some didn't settle or moved atoms too far out for this cell.", "HSE06 often makes so wide a gap too narrow, by a few tenths of an eV or, in the widest, by over 2 eV, so levels may lie further from one edge or both than is given, and one just inside the true gap may be missed."], "on DD-RSH-CAM": ["Our DFT code then relaxed the perfect cell and six of the defect's structures in DD-RSH-CAM, on the same lattice. The perfect cell's atoms moved by up to 0.01 Å, which gained 0.05 eV, and the defect's structures were given the same moves beforehand. The valence-band top and the gap of 9.24 eV are DD-RSH-CAM's by our DFT code for the crystal's own cell, whose atoms were relaxed likewise, but on a k-mesh and with its symmetry kept. That narrowed the gap by 0.02 eV. DD-RSH-CAM's share of exact exchange falls from 100% at short range to 34% at long range, which is the inverse of the crystal's electronic permittivity, and is half way between at 0.3 Å.", "The study in r²SCAN has these doubts. A form at a charge of +6, which couldn't be counted, may leave +2 unstable, so the energy and levels at +2 aren't settled. A form at a charge of +6, which couldn't be counted, may leave +4 unstable, so the energy and levels at +4 aren't settled. The hybrid started only from its structures, so a level beside a charge of +4 and +2 isn't settled here either.", "At each structure's end our DFT code searched for a lower electronic state, with the net spin free. The atoms were held in that search, so it can miss a state that is lower only once they have moved. For the states that count it found none more than 0.03 eV lower.", "With r²SCAN, VASP also relaxed the states that are stable or nearly so in a larger supercell, of 182 atoms whose images lie 12.8 Å apart, and corrected them likewise. That changed their energies by −0.27 eV at +4, −0.08 eV at +3, −0.02 eV at +2, −0.02 eV at +1 and −0.06 eV at 0. DD-RSH-CAM wasn't run in that cell, and its energies at those charges are given the same changes. A still larger cell might move a level by up to as much again, either way. Any other charge takes the change of the nearest one that was repeated.", "As the Fermi level rises through the gap, the defect's charge seems to go from +4 to +2, then 0. (+4/+2) isn't settled, and came out 2.62 eV above the valence-band top and 6.62 eV below the conduction-band bottom. It takes more than one electron at once (negative U), and there the charge +3 lies 0.44 eV higher. (+2/0) isn't settled, and came out 2.95 eV above the valence-band top and 6.29 eV below the conduction-band bottom. It takes more than one electron at once (negative U), and there the charge +1 lies 0.15 eV higher. No negative state was found to be stable in the gap.", "Counting from the valence-band top, the study from r²SCAN's energies, in HSE06's gap of 7.2 eV, has (+4/+2) at 1.18 eV; (+2/+1) at 1.37 eV; (+1/0) at 1.74 eV. That puts (+4/+2) 6.00 eV, (+2/+1) 5.82 eV and (+1/0) 5.44 eV below HSE06's conduction-band bottom. Not all of that study's levels are settled.", "At a charge of 0, it has 3 Al at 2.24 Å and 1 Mg at 2.25 Å, where O had 3 Al at 1.91 Å and 1 Mg at 1.95 Å, and lies 0.4 Å off the site. At a charge of +2, it has 1 O at 1.72 Å, where O had 3 Al at 1.91 Å and 1 Mg at 1.95 Å (of which 1 Mg is now 2.35 Å away and 3 Al are now 2.29 to 2.68 Å away), and lies 0.6 Å off the site, and one Mg atom has moved 0.9 Å away from the defect's site. At a charge of +4, it has 2 O at 1.62 Å, where O had 3 Al at 1.91 Å and 1 Mg at 1.95 Å (of which 1 Mg is now 2.43 Å away and 3 Al are now 2.87 to 3.76 Å away), and lies 1.7 Å off the site, and one Mg atom has moved 1.5 Å away from the defect's site.", "The defect's own relaxation in DD-RSH-CAM gained 0.11 eV at +4, 0.11 eV at +3, 0.07 eV at +2, 0.02 eV at +1 and 0.03 eV at 0.", "The following capture's numbers are only for information, and aren't settled, since one of its two states isn't counted as stable. At a charge of +2 the defect can capture an electron from the conduction-band bottom, which frees 6.14 eV. The atoms then move, by 5.0 amu^½ Å in mass-weighted distance, and give 3.68 eV to phonons, so the emission peaks at 2.46 eV. Of that relaxation, 0.41 eV is the correction for the cell's size, mostly for the ions' polarisation beyond it. The motion and its forces are only those within the cell. By the forces that set off that motion, the phonons' mean energy is 61 meV, and so the Huang–Rhys factor is 60. That makes the band 1.12 eV wide at half its height in the cold, and 1.23 eV at 300 K. The two states' parabolas cross 0.41 eV up, which is the classical barrier to capture without light. Any error in DD-RSH-CAM's gap passes into these energies. This capture is at the level (+2/+1), 3.10 eV above the valence-band top and 6.14 eV below the conduction-band bottom. That isn't among the levels above, since the state at a charge of +1 misses being stable by 0.15 eV where it comes nearest. In that state, with one unpaired electron and 63% of the atoms' spin on one S, it has 3 Al at 2.30 to 2.40 Å and 1 Mg at 2.34 Å, where O had 3 Al at 1.91 Å and 1 Mg at 1.95 Å, and lies 0.5 Å off the site, and one Mg atom has moved 0.9 Å away from the defect's site.", "The search stops at a charge of +4, though the defect may have more electrons to lose. So a level may be missing where the Fermi level is low. Runs beyond it were made, but some didn't settle or moved atoms too far out for this cell.", "In our tests on oxides of Zn, Cd or main-group metals, DD-RSH-CAM's gap was usually wider than the measured one, in nine of them by 0.7 eV on average. So this gap may be too wide, and levels may lie nearer one edge or both than is given."]}, "run_times": ["HSE06 single point, with a search for lower states, in our DFT code, 2 runs (84 atoms): 163 to 326 s each on 8 vCPUs (AMD EPYC, Intel Xeon).", "HSE06 relaxation, with a search for lower states, in our DFT code, 8 runs (84 atoms): 75 to 3,031 s each on 8 vCPUs (AMD EPYC, Intel Xeon).", "HSE06 band edges of the host in our DFT code (14 atoms): 12 s on 16 vCPUs (AMD EPYC).", "HSE06 relaxation of the host's own cell in our DFT code (14 atoms): 20 s on 8 vCPUs (AMD EPYC).", "HSE06 band edges of the host in our DFT code (14 atoms): 80 s on 8 vCPUs (Intel Xeon).", "DD-RSH-CAM single point, with a search for lower states, in our DFT code, 2 runs (84 atoms): 335 to 357 s each on 8 vCPUs (AMD EPYC).", "DD-RSH-CAM relaxation, with a search for lower states, in our DFT code, 8 runs (84 atoms): 305 to 4,074 s each on 8 vCPUs (AMD EPYC, Intel Xeon).", "DD-RSH-CAM band edges of the host in our DFT code (14 atoms): 18 s on 16 vCPUs (AMD EPYC).", "DD-RSH-CAM relaxation of the host's own cell in our DFT code (14 atoms): 108 s on 8 vCPUs (Intel Xeon).", "DD-RSH-CAM band edges of the host in our DFT code (14 atoms): 52 s on 8 vCPUs (AMD EPYC).", "HSE06 single point of a reference in our DFT code, 2 runs (2 to 32 atoms): 10 to 114 s each on 8 vCPUs (AMD EPYC).", "r²SCAN single point, with a search for lower states, in our DFT code, 5 runs (84 atoms): 31 to 76 s each on 8 vCPUs (AMD EPYC, Intel Xeon).", "r²SCAN single point of a reference in our DFT code, 2 runs (2 to 32 atoms): 9 to 12 s each on 8 vCPUs (AMD EPYC).", "G₀W₀ of the host in our DFT code (14 atoms): 7 s on 16 vCPUs (AMD EPYC).", "G₀W₀ of a doped supercell in our DFT code, 3 runs (84 atoms): 61 to 103 s each on 16 vCPUs (AMD EPYC)."]}